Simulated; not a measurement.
{"material": "amorphous Al₂₈Si₂₇K₂₅B₂₀ oxide", "nominal_atomic_percent": {"Al": 11.74, "B": 8.39, "K": 10.48, "O": 58.07, "Si": 11.32}, "how_its_cells_were_made": "The learned potential PET-MAD-S 1.6 cooled 6 melts of about 99 atoms (starting temperature 4200 to 4400 K) at 120 K/ps, with its pressure corrected to DFT's, to 45% of their starting temperature, and then to 300 K in a few ps. VASP, in r²SCAN+rVV10 without spin, then relaxed each glass's atoms and volume at 0 K. Springs kept the hot anions from pairing. So fast a quench leaves more disorder than a real glass has, and the composition may really crystallise or unmix.", "caution": "Some of these results are doubtful; see the notes after them.", "cell": "Number 2 of 6. One cell's values scatter about the glass's.", "atoms_in_the_cell": {"Al": 12, "B": 9, "K": 11, "O": 59, "Si": 11}, "structure": {"method": "A learned potential's quench, last relaxed in r²SCAN+rVV10 by our DFT code.", "cubic_cell_side_angstrom": 11.74, "positions_angstrom": {"Al": [[3.31, 3.57, 5.33], [3.44, 2.84, 2.6], [0.67, 9.82, 6.43], [4.69, 6.1, 11.05], [7.38, 3.72, 2.49], [5.44, 8.66, 9.26], [1.48, 1.36, 10.4], [10.22, 4.92, 1.02], [3.02, 3.71, 10.4], [6.05, 3.09, 11.11], [3.2, 10.31, 11.17], [7.14, 5.58, 4.68]], "B": [[0.59, 3.62, 5.8], [11.57, 10.26, 3.79], [8.34, 9.66, 9.46], [0.13, 0.74, 7.48], [6.59, 9.5, 3.18], [10.3, 2.3, 6.2], [9.21, 5.89, 2.96], [8.2, 3.44, 11.49], [0.68, 11.04, 9.59]], "K": [[3.17, 9.07, 3.11], [4.15, 0.36, 6.69], [9.79, 8.96, 1.02], [10.83, 3.63, 9.54], [8.34, 0.61, 8.07], [10.76, 1.84, 2.86], [7.3, 8.9, 6.39], [5.56, 4.83, 7.84], [5.63, 0.61, 3.6], [6.55, 10.58, 11.69], [0.82, 5.82, 3.4]], "O": [[11.63, 4.07, 1.58], [0.73, 6.1, 9.5], [7.6, 3.33, 10.27], [4.55, 6.86, 3.49], [4.75, 4.24, 10.83], [0.47, 7.68, 11.56], [1.42, 1.31, 7.13], [3.14, 1.9, 11.02], [8.91, 4.59, 2.45], [2.22, 6.98, 1.81], [7.51, 2.42, 3.62], [4.63, 2.06, 1.54], [11.41, 8.59, 7.14], [3.1, 5.0, 9.12], [2.38, 9.71, 6.82], [1.86, 2.74, 9.26], [6.3, 5.01, 3.1], [4.82, 8.84, 7.6], [2.62, 7.49, 8.25], [3.75, 4.53, 2.48], [6.11, 6.69, 5.57], [0.42, 2.07, 11.58], [0.62, 9.67, 4.62], [10.15, 6.44, 2.17], [0.14, 9.85, 9.38], [3.95, 11.44, 0.54], [10.44, 5.76, 11.22], [9.45, 3.52, 0.11], [1.58, 3.84, 4.93], [8.77, 10.08, 10.63], [5.2, 6.25, 0.96], [11.62, 11.29, 6.84], [5.64, 1.41, 11.01], [3.51, 7.64, 5.72], [4.44, 9.73, 10.17], [5.81, 9.73, 4.15], [0.25, 0.53, 9.12], [1.82, 11.27, 10.4], [9.26, 9.66, 8.32], [7.13, 3.41, 0.78], [8.58, 6.36, 4.06], [1.94, 4.23, 11.65], [9.03, 2.08, 5.8], [3.8, 2.34, 4.22], [3.37, 2.97, 7.01], [6.51, 1.54, 6.0], [5.46, 6.98, 9.81], [7.05, 9.34, 9.09], [10.45, 7.73, 9.53], [11.1, 3.1, 5.4], [1.86, 2.46, 2.0], [0.79, 3.85, 7.16], [10.74, 1.71, 7.36], [2.91, 6.84, 10.89], [7.37, 4.13, 5.61], [10.85, 10.82, 2.96], [7.35, 9.4, 2.19], [4.12, 5.09, 5.46], [2.47, 9.16, 0.46]], "Si": [[11.37, 6.81, 10.49], [2.32, 6.37, 9.36], [4.85, 5.67, 2.41], [4.55, 6.57, 5.1], [10.73, 8.98, 8.54], [2.0, 7.63, 0.43], [1.91, 2.76, 7.65], [3.34, 8.45, 7.14], [1.05, 3.23, 0.83], [4.31, 1.22, 0.21], [7.52, 2.54, 5.28]]}}, "density": {"method": "The volume that VASP's r²SCAN+rVV10 gave after the learned potential's quench.", "known_error": "It was 4% from the measured density (root mean square) in 45 oxide glasses and dense films.", "g_per_cm3": 2.16}, "thermal_conductivity": {"method": "Calculated by the harmonic theory of Allen and Feldman, in r²SCAN+rVV10 without spin, by our plane-wave PAW DFT code. That relaxed the cell's atoms again at its volume, to 0.003 eV/Å, and found its force constants by perturbation theory, at 500 eV and Γ. They were interpolated to 4×4×4 wavevectors, with the long-ranged forces of the Born charges. A mode's diffusivity sums its couplings to the others by the heat flux, and we gave that sum's delta function a Gaussian's standard deviation of 1.3 meV, which is four spacings of the lower half of the modes. The modes have Bose–Einstein statistics, and the structure is frozen at every temperature. Anharmonicity, the long free paths of sound waves, any electrons' heat and a film's interfaces are left out.", "known_error": "It usually reads low, and it failed its check on films. For about 55 bulk oxide glasses at room temperature, it gave a median 0.8 of the measured value, and 0.65 to 1.1 for eight in ten. About a quarter of those were measured as diffusivities, which we multiplied by our own heat capacities. For 19 oxide and nitride films the median was 0.8 too, but that range was 0.5 to 1.6, and it predicted the changes between one laboratory's films no better than assuming none. In–Zn and In–Ga–Zn oxides read 0.45 to 0.75, and no oxide of Hf or Zr could be checked. Other temperatures are nearly unchecked, and the cold values can be much lower still, as Si₃N₄'s was at 100 K.", "at_300_k_w_per_m_k": 0.574, "along_x_y_and_z_at_300_k_w_per_m_k": [0.633, 0.538, 0.55], "by_temperature_w_per_m_k": {"100 K": 0.313, "150 K": 0.417, "200 K": 0.488, "250 K": 0.537, "300 K": 0.574, "400 K": 0.621, "500 K": 0.65, "600 K": 0.669}}, "dielectric_response": {"method": "Perturbation theory in r²SCAN+rVV10 by our DFT code, on a shifted 2×2×2 mesh, with the ions' part from the harmonic modes at Γ. One soft mode can dominate that part in a cell.", "known_error": "These weren't themselves checked against measurements. In 356 oxide cells both constants were a median 2% above those of a method in VASP, whose static constant erred by about 25% against measured oxides. That one was 1.6 to 1.8 times too high for five of nine films with much La or Zr, and only 0.4 to 0.6 of the four highest measured constants, those of Nb₂O₅, SrTa₂O₆, LaLuO₃ and a bismuth borate.", "electronic_dielectric_constant": 2.15, "static_dielectric_constant": 5.57, "mean_born_charges_e": {"Al": 2.54, "B": 1.88, "K": 1.17, "O": -1.58, "Si": 2.97}}, "notes_on_the_results": {"caution": ["In this cell, as last relaxed in r²SCAN+rVV10 by our DFT code, boron has only two neighbours within 2 Å at 2 of 9 sites. The learned potential's fast quench often leaves such atoms, which a real glass needn't have. In r²SCAN+rVV10, cells with them typically have a harmonic mode at 1,800 to 2,100 cm⁻¹, which cells without them lack."]}, "run_times": ["r²SCAN+rVV10 relaxation, perturbation theory with a field and Allen–Feldman sums in our DFT code (102 atoms): 510 s on 16 vCPUs (AMD EPYC)."]}